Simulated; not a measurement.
{"formula": "ErMg2", "space_group": "P6_3/mmc", "property": "surface energy and work function", "of": {"face": "(0 0 0 1)", "terminations": ["half a plane of Er, with Mg at 0.62 Å beneath it as cut", "half a plane of Er, with 3 Mg at 1.82 Å beneath it as cut"]}, "method": {"name": "r²SCAN on a slab", "program": "our DFT code", "known_error": "In our r²SCAN tests, work functions were 0.2 eV too low on average and up to 0.7 (37 faces of 16 crystals), and five elements' mean surface energies within 21% of measurement; compounds' are untested."}, "notes": ["The surface stress is rough: in our test on one face of a metal, it went from 0.8 to 1.9 N/m with the mesh and the thickness.", "The cut leaves half of one plane on each side, and a face that ends in a whole plane can have very different values.", "The cut breaks 28.9 Er–Mg (3.50 to 3.52 Å), 9.6 Mg–Mg (3.02 Å) and 6.4 Er–Er (3.64 to 3.68 Å) bonds per nm², for the two new faces together.", "The slab's two sides differ, so its energy and stress are their means, and any pair of numbers is in the order of the terminations.", "The slab is bare and stoichiometric. A learned potential (PET-OMat) chose its cut and starting positions, from which r²SCAN relaxed it, with its middle held. A reconstruction may have been missed, and no other thickness was tried.", "The remaining notes are on the crystal's structure and ground state.", "Er is calculated as trivalent, with its 4f electrons held in the core, so their moment and levels are left out. Its PAW file is pslibrary's, regenerated with an added f projector that was set by agreement with VASP."], "values": {"mean_surface_energy_J_per_m2": 1.12, "work_function_eV": [3.51, 3.13], "mean_tensile_surface_stress_averaged_over_directions_N_per_m": 0.5, "outer_atoms_move_out_from_slab_middle_A": [{"Er": -0.29}, {"Er": -0.39}]}, "structure": {"cell": {"a": 5.997, "c": 9.763}, "sites": [["Er", "4f", "1/3", "2/3", 0.0638], ["Mg", "2a", 0, 0, 0], ["Mg", "6h", 0.829, 0.658, 0.25]], "relaxed_in": "r²SCAN", "starting_structure": "a measured one from the Crystallography Open Database", "slab": {"atoms": 48, "thickness_A": 19.5, "surface_cell": {"a": 6.0, "b": 10.39, "gamma": 90.0}}}, "ground_state": {"method": "r²SCAN", "program": "our DFT code", "energy_above_hull_meV_per_atom": 0, "magnetic_order_without_4f_moments": "none"}, "notes_on_the_results": {"notes": ["Another cut of this face gives 1.03 J/m², as the mean of its two sides.", "Another cut of this face gives 1.1 J/m²."]}, "run_times": {"this_property": ["The learned potential PET-OMat, first guess at the structure, which DFT may not use (12 atoms): 10 s on 4 vCPUs (AMD EPYC).", "The learned potential PET-OMat, screening and relaxations of candidate slabs, 3 runs (at most 112 atoms): from 46 s (1 face) to 4.9 min (12 faces) on 16 vCPUs (AMD EPYC), summing to 6.7 min.", "Our DFT code, r²SCAN relaxation in a fixed cell, 7 runs (cell with vacuum): from 39 s (24 atoms, 28 k-points, 5 steps) to 3.4 min (72 atoms, 14 k-points, 7 steps) on 16 vCPUs, summing to 13 min.", "Our DFT code, r²SCAN single point, 12 runs: from 14 s (12 atoms, 700 k-points) to 6.0 min (72 atoms, 30 k-points, cell with vacuum) on 16 vCPUs (Intel Xeon), summing to 27 min.", "Together these used 12 vCPU-hours.", "These runs were for 7 cuts of its faces together."]}}